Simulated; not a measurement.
{"formula": "YScO3", "space_group": "P6_3/mmc", "property": "elastic stiffness", "method": {"name": "r²SCAN, from the stresses under strains of about 1% with the atoms relaxed, at 0 K", "program": "dft", "known_error": "In our tests of r²SCAN on semiconductors and insulators without moments, the bulk modulus was typically 6% from the measured one (167 crystals), and the shear modulus 4%, mostly too high (57)."}, "notes": ["The constants are the independent ones, in Voigt's notation, with x along a and y in the plane of a and b.", "The first three moduli are a polycrystal's, as Hill's means of Reuss's and Voigt's bounds, and they give the sound speeds and the Debye temperature. The hydrostatic bulk modulus is a single crystal's, in the limit of zero pressure. The minimum conductivity is Cahill's estimate of what vibrations alone would carry in the same solid fully disordered, at high temperature, and isn't the crystal's.", "An elastically stable crystal can still have unstable vibrations.", "The remaining notes are on the crystal's structure and ground state.", "The gap in r²SCAN is typically 20 to 30% too narrow, by our tests."], "caution": "The crystal's structure or ground state is in some doubt; see the notes after the results.", "values": {"bulk_modulus_GPa": 165, "shear_modulus_GPa": 75.4, "young_modulus_GPa": 196, "poisson_ratio": 0.3, "elastically_stable": true, "elastic_constants_GPa": {"C11": 268, "C12": 136, "C13": 112, "C33": 234, "C44": 88.9}, "density_g_per_cm3": 4.47, "hydrostatic_bulk_modulus_GPa": 164, "bulk_modulus_bounds_GPa": [164, 165], "shear_modulus_bounds_GPa": [74.5, 76.2], "universal_anisotropy_index": 0.12, "bulk_over_shear_modulus": 2.18, "young_moduli_along_x_y_z_GPa": [183, 183, 173], "linear_compressibilities_along_x_y_z_per_TPa": [1.76, 1.76, 2.6], "longitudinal_sound_speed_km_per_s": 7.7, "transverse_sound_speed_km_per_s": 4.11, "mean_sound_speed_km_per_s": 4.59, "debye_temperature_K": 573, "minimum_lattice_thermal_conductivity_W_per_m_K": 1.6}, "measured": ["Measured on YScO3 (perovskite, Pnma): density 4.931 g/cm³ (from unit-cell volume)."], "structure": {"cell": {"a": 3.566, "c": 12.27}, "sites": [["Y", "2a", 0, 0, 0], ["Sc", "2c", "1/3", "2/3", 0.25], ["O", "2b", 0, 0, 0.25], ["O", "4f", "1/3", "2/3", 0.0825]], "relaxed_in": "r²SCAN", "starting_structure": "a calculated one from the Materials Project"}, "ground_state": {"method": "r²SCAN", "program": "dft", "energy_above_hull_meV_per_atom": 37, "magnetic_order": "none"}, "notes_on_the_results": {"notes": ["The remaining notes are on the crystal's structure and ground state.", "Another structure of this formula, one from the Materials Project in space group Pnma, lies 21 meV per atom below the crystal."]}, "run_times": {"this_property": ["r²SCAN relaxation in a fixed cell for the elastic constants, 2 runs (10 atoms, 192 k-points, 3 steps): 12 s each on 4 vCPUs (AMD EPYC).", "r²SCAN relaxation in a fixed cell for the elastic constants, 2 runs (10 atoms, 192 k-points, 4 steps): 8 to 9 s each on 16 vCPUs (AMD EPYC).", "Together these used 6.1 vCPU-minutes."]}}